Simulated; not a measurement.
{"formula": "Ca3Cu2Zn2Si4", "space_group": "Immm", "property": "optical response and colour of a metal", "method": {"name": "r²SCAN", "program": "dft", "known_error": "In our tests on 21 metals, its reflectance near 633 nm missed the measured one by 4 percentage points in the median, but by 19 to 28 in copper, TiN and AuAl₂, and in an earlier test by 38 in VN."}, "notes": ["The spectrum is that of independent particles, without local fields or spin–orbit coupling. The free electrons' damping isn't calculated, but taken as 0.1 eV. The transitions between bands are smeared by 0.1 eV, and their lifetimes, which would smooth peaks and dips, are left out.", "A reflectance is a flat surface's at normal incidence, and the colour is that of its mirror reflection in daylight. They and ε are means over polarisations. The film is free-standing and has that mean ε, and the sunlight is AM1.5G. The sphere is far smaller than the wavelength, and a value for a range is a mean over photon energy.", "The lowest plasmon is taken as the first energy at which ε₁ rises through zero with an ε₂ under 2, or under 5 if that zero is sharp. The strongest peak of energy loss can lie far higher. Over 8 eV ε₁ often grazes zero, so the plasmon can be many eV wide, and another zero could have counted. Its energy hasn't been tested against measurement."], "values": {"unscreened_plasma_energy_of_free_electrons_eV": 3.75, "least_unscreened_plasma_energy_over_polarisations_eV": 2.7, "polarisation_of_plasmon_and_onset": "along a", "lowest_plasmon_eV": 14.09, "interband_onset_eV": null, "reflectance_percent": {"450 nm": 44, "550 nm": 47, "633 nm": 44, "650 nm": 43}, "permittivity_at_633_nm": {"ε1": 6.7, "ε2": 15}, "interband_ε2": {"0.5 eV": 23, "0.75 eV": 18, "1 eV": 21, "1.25 eV": 12, "1.5 eV": 9.7, "2 eV": 15, "3 eV": 15, "5 eV": 7.9}, "colour_CIELAB": {"L*": 73, "a*": 0, "b*": 1, "C*": 1}, "sunlight_absorbed_by_an_opaque_piece_percent": 51, "daylight_through_a_10_nm_film_percent": 31, "width_of_hyperbolic_range_eV": 0.0, "absorption_of_a_small_sphere_in_water_um2_per_um3": {"400 to 700 nm": 13, "700 to 1350 nm": 9.0}, "mean_interband_ε2_from_800_to_2500_nm": 17}, "structure": {"cell": {"a": 4.074, "b": 4.125, "c": 24.583}, "sites": [["Ca", "2a", 0, 0, 0], ["Ca", "4j", 0.5, 0, 0.1448], ["Cu", "4j", 0.5, 0, 0.4056], ["Zn", "4i", 0, 0, 0.2501], ["Si", "4i", 0, 0, 0.4523], ["Si", "4j", 0.5, 0, 0.3109]], "relaxed_in": "r²SCAN", "starting_structure": "a calculated one from the Open Quantum Materials Database"}, "ground_state": {"method": "r²SCAN", "program": "dft", "energy_above_hull_meV_per_atom": 41, "magnetic_order": "none"}, "notes_on_the_results": {"notes": ["The free electrons' plasma energy is 3.75 eV (4.4 along a, 3.9 along b and 2.7 along c). The plasmon is given for light polarised along a, where the crystal conducts best. That polarisation's ε₁ first rises through zero at 1.50 eV, but with an ε₂ of 11 that is too damped to count as a plasmon. The lowest zero that is sharp, or has little loss, is the plasmon at 14.09 eV.", "Up to 8 eV, the mean ε₂ of the transitions between bands has a local peak of 15 at 3.0 eV. For light polarised along a, the ε₂ of the transitions between bands is already over 1 at 0.3 eV, the lowest energy that is looked at, so no onset is given. A clear window, in which it stays under 1 just above the plasmon, is looked for only where the plasmon lies under 5 eV.", "At 633 nm, by axis, ε is 5.3 + 14i along a, 13 + 6.3i along b and 2.2 + 24i along c. Depending on the polarisation, it reflects 43% along a, 35% along b and 55% along c, a contrast of 20 points.", "Between 0.5 and 5 eV, a small sphere of it in water absorbs with its most prominent peak at 1.18 eV, where its cross-section for each volume is 13 μm² per μm³ and ε is −2.2 + 4.4i for the polarisation that absorbs most. By 5 eV that cross-section has risen further, to 67. The sphere's plasmon needs ε₁ near −3.5 and a small ε₂.", "From 3.14 eV to 3.89 eV, ε₁ is negative for one polarisation and positive for another, and that is the widest of several such stretches. But to count as hyperbolic it has to be larger in size than ε₂ in both, and no such range is 0.05 eV wide. Within that stretch it comes nearest at 3.72 eV, where ε is 0.66 + 12i along a, −1.6 + 10i along b and −2.0 + 13i along c."]}, "run_times": {"this_property": ["r²SCAN single point with independent-particle optics (11 atoms, 288 k-points, 132 bands, k·p interpolation between the k-points): 2.3 min on 4 vCPUs (AMD EPYC)."]}}